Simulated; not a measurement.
{"formula": "LaMo2O7F", "space_group": "P2/c", "property": "spin–orbit splittings at the band edges", "method": {"name": "r²SCAN with spin–orbit coupling", "program": "dft", "known_error": "In our tests on 11 semiconductors with no atom heavier than tellurium, r²SCAN's split-off energies were typically 5% under the measured ones (in Carrier and Wei, arXiv:cond-mat/0403409), while its gaps are usually too narrow, and its spin splittings have had only one test against measurement (Sakano et al., arXiv:1205.3005)."}, "notes": ["The bands, and so the gap, were made self-consistent with spin–orbit coupling, with no atom moved.", "The crystal has an inversion, which with time reversal keeps every level twofold, so no band's spins are split.", "Coordinates of k are in the reciprocal axes of the conventional cell.", "The remaining notes are on the crystal's structure and ground state.", "In a wide-gap oxide of Ti, V, Nb, Ta, Mo or W, the gap in r²SCAN is typically 0 to 15% below the measured edge of absorption, by our tests."], "structure": {"cell": {"a": 4.573, "b": 6.913, "c": 11.458, "beta": 90.78}, "sites": [["La", "2e", 0, 0.1849, 0.25], ["Mo", "4g", 0.1067, 0.3465, 0.5965], ["O", "2e", 0, 0.5562, 0.25], ["O", "4g", 0.0033, 0.3578, 0.4375], ["O", "4g", 0.0199, 0.106, 0.6252], ["O", "4g", 0.4774, 0.3561, 0.6002], ["F", "2f", 0.5, 0.1943, 0.25]], "relaxed_in": "r²SCAN", "starting_structure": "a guess, made by putting other elements into another crystal's structure, and relaxing or resizing it with learned potentials"}, "values": {"r²SCAN_gap_without_the_coupling_eV": 3.55, "r²SCAN_gap_with_the_coupling_eV": 3.55, "valence_top_at": "zone-boundary point k = (0.5, 0.5, 0)", "conduction_bottom_at": "zone-boundary point k = (0.5, 0.5, 0)", "valence_spin_splitting_meV": 0, "valence_spin_splitting_coefficient_α_eV_Å": 0, "conduction_spin_splitting_meV": 0, "conduction_spin_splitting_coefficient_α_eV_Å": 0}, "ground_state": {"method": "r²SCAN", "program": "dft", "energy_above_hull_meV_per_atom": 30, "magnetic_order": "none"}, "notes_on_the_results": {"notes": ["Without the coupling, neither edge is a threefold level that lies clear of the other bands, so no split-off energy is given."]}, "run_times": {"this_property": ["r²SCAN+SOC single point with band energies (22 atoms, 30 k-points, with a search for the band edges over many further k-points): 21 s on 16 vCPUs (AMD EPYC)."]}}